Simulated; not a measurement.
{"formula": "Nb2Co2Zn", "space_group": "P4/mbm", "property": "electric field gradients and quadrupole couplings", "method": {"name": "r²SCAN", "program": "dft", "known_error": "In our tests on 74 crystals, none a known magnet or with a U, 83 quadrupole couplings lay typically 10% from the measured ones, but small ones can be far off, and in four salts with nearly degenerate d orbitals Fe's Mössbauer splittings were mostly 1.6 to 3 times too large."}, "notes": ["The gradients are for atoms at rest. Vzz is the tensor's principal value of largest size. A coupling is the size of eQVzz/h, for the isotope's tabulated quadrupole moment Q (Stone, IAEA, INDC(NDS)-0833, 2021).", "The gradients are those of the magnetic state, whose order, uneven filling of the orbitals or slight distortion can give a site a gradient or an asymmetry that the structure's symmetry forbids. Where it makes a site's atoms differ, the largest is given. An NQR line leaves out the hyperfine field of that order, which would split it.", "The remaining notes are on the crystal's structure and ground state.", "r²SCAN puts the magnetic metals Cr, Fe and Co too low in energy beside many of their compounds, so one that has been made can seem unstable, most of all where that element is among its competing phases.", "r²SCAN can give a metal moments that are too large, or that the real one lacks, and can choose the wrong order."], "caution": "Some of these results are doubtful; see the notes after them.", "structure": {"cell": {"a": 6.896, "c": 3.006}, "sites": [["Nb", "4g", 0.1713, 0.6713, 0], ["Co", "4h", 0.3714, 0.8714, 0.5], ["Zn", "2b", 0, 0, 0.5]], "relaxed_in": "r²SCAN", "starting_structure": "a calculated one from the Alexandria database"}, "values": {"sites": {"Nb": {"Vzz_1e21_V_per_m2": 6.15, "asymmetry": 0.8, "Vzz_axis": "at right angles to c", "isotope": "93Nb", "quadrupole_coupling_size_MHz": 47.6, "highest_NQR_line_MHz": 7.5}, "Co": {"Vzz_1e21_V_per_m2": 5.45, "asymmetry": 0.07, "isotope": "59Co", "quadrupole_coupling_size_MHz": 55.3, "highest_NQR_line_MHz": 11.8}, "Zn": {"Vzz_1e21_V_per_m2": 3.9, "asymmetry": 0.0, "isotope": "67Zn", "quadrupole_coupling_size_MHz": 11.5, "highest_NQR_line_MHz": 3.45}}}, "ground_state": {"method": "r²SCAN", "program": "dft", "energy_above_hull_meV_per_atom": 86, "magnetic_order": "antiferromagnetic"}, "notes_on_the_results": {"notes": ["By Löwdin's projections, Nb's d orbitals hold 4.60 electrons, and dxy + dx²−y² − (dxz + dyz)/2 − dz² is −0.03, with z along the axis of Vzz. These counts move charge from anions to cations, so they compare only between sites with like neighbours, and to about 0.03 electron. A positive imbalance makes Vzz more positive, but uneven p orbitals, which aren't counted, often outweigh it.", "At Co and Zn, a coarser mesh of k-points may change the gradient by up to a quarter, or by 0.04 × 10²¹ V/m² where it is small."]}, "run_times": {"this_property": ["r²SCAN single point with electric field gradients, 2 runs (10 atoms, spin-polarised): 99 s (1,274 k-points) and 3.1 min (2,754 k-points) on 16 vCPUs (AMD EPYC).", "r²SCAN single point (10 atoms, 600 k-points, spin-polarised): 52 s on 16 vCPUs (AMD EPYC).", "Together these used 89 vCPU-minutes."]}}